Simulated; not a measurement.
{"formula": "P2Se5", "space_group": "P2_1/c", "property": "the gap and the moments in a hybrid functional", "method": {"name": "a hybrid functional, starting from the crystal as relaxed in r²SCAN+rVV10", "program": "dft", "settings": {"hybrid": "r2SCAN0"}, "run_in": "r²SCAN0", "as_run": ["The DFT code calculated the crystal as relaxed in r²SCAN+rVV10, with no atom moved, in r²SCAN0, which has 25% exact exchange at every range, with the rest of exchange and correlation from r²SCAN."], "in_general": "Bands and any moments are made self-consistent in the hybrid from the ground state's magnetic order, with atoms held and without spin–orbit coupling. The less a crystal screens, the more exact exchange it needs. In our tests against 125 nonmagnetic solids' measured gaps, HSE06 was mostly nearer where PBE0 gave under 5 eV, which averaged 0.5 too wide. PBE0 was nearer above. Beyond 6.5 eV both fell short. The DFT code gives the levels and the moments, and our own scripts find the band edges among them."}, "notes": ["The DFT code calculated the crystal as relaxed in r²SCAN+rVV10, with no atom moved, in r²SCAN0, which has 25% exact exchange at every range, with the rest of exchange and correlation from r²SCAN."], "values": {"band_gap_by_r²SCAN0_in_eV": 2.82}, "structure": {"cell": {"a": 6.954, "b": 20.427, "c": 5.768, "beta": 113.88}, "sites": [["P", "4e", 0.2228, 0.0475, 0.2989], ["P", "4e", 0.2289, 0.1661, 0.7131], ["Se", "4e", 0.0563, 0.692, 0.1417], ["Se", "4e", 0.0667, 0.6058, 0.432], ["Se", "4e", 0.2303, 0.055, 0.693], ["Se", "4e", 0.4906, 0.6916, 0.872], ["Se", "4e", 0.4885, 0.6053, 0.157]], "relaxed_in": "r²SCAN+rVV10", "starting_structure": "a measured one from the Crystallography Open Database"}, "notes_on_the_results": {"notes": ["Band gap (r²SCAN0): 2.82 eV, direct, at a point near k = (0, 0, 0.45). r²SCAN+rVV10's own gap is 1.34 eV, and its least direct gap is 1.35 eV. Here k is in the reciprocal axes of the conventional cell."]}, "run_times": {"this_calculation": ["r²SCAN0 single point with band energies (28 atoms, 12 k-points, bands at 11 k-points): 54 s on 32 vCPUs (AMD EPYC)."]}}